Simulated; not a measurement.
{"formula": "C10H16N4O9Pb", "space_group": "P-1", "property": "orbital make-up of the electronic states", "method": {"name": "r²SCAN+rVV10, with Löwdin's projections of the states", "program": "our DFT code", "known_error": "In our tests on 61 crystals, our DFT code and VASP agreed within 0.05 eV on a centre and 1 point on a share nine times in ten, but another choice of orbitals often changes a share by 10 to 60% of itself, and typically moves a centre by 0.1 eV, or by 0.3 for an early metal's d and 0.7 for a metal's p."}, "notes": ["Our DFT code projects the states on free atoms' orbitals, made orthogonal by Löwdin's method, and our own script averages over energy, so counts and shares are approximate.", "A shell's centre is the mean energy of the middle 80% of its filled states, over all its element's atoms, and its marks are the means around their 10% and 90% points. Its count includes its share of the bonds, so a formally empty shell has one too.", "What a shell has below the lowest energy that is counted, as in the 2s bands of N, O and F, is left out, so its count can be short.", "Energies are from the valence-band top, and states are counted down to −12 eV, or −17 for Pb 6s. A shell may have gaps between its marks, so its centre is a mean and needn't be a level. Weight in a distant band can pull a mark far out, and the centre too.", "The shares of the highest filled and the lowest empty state are means over any states that are degenerate with them. Those within 0.3 eV can differ, since a flatter band nearby can outweigh that state.", "The rest of the states lies in shells that aren't named, such as most elements' outer s, or in no orbital, as between the atoms.", "These states are calculated without spin–orbit coupling, which would split Pb 6p.", "The remaining notes are on the crystal's structure and ground state.", "In a crystal of molecules, the gap in r²SCAN+rVV10 was typically 35 to 45% narrower than by G₀W₀ in our tests."], "values": {"filled_shells": {"N 2p": {"electrons_per_atom": 3.2, "centre_eV": -4.31, "lower_mark_eV": -9.7, "upper_mark_eV": -1.0}, "H 1s": {"electrons_per_atom": 0.5, "centre_eV": -6.79, "lower_mark_eV": -9.2, "upper_mark_eV": -3.7}, "Pb 6s": {"electrons_per_atom": 2.0, "centre_eV": -4.87, "lower_mark_eV": -7.2, "upper_mark_eV": -0.2}, "Pb 6p": {"electrons_per_atom": 0.9, "centre_eV": -3.33, "lower_mark_eV": -5.9, "upper_mark_eV": -1.4}, "C 2p": {"electrons_per_atom": 2.4, "centre_eV": -5.54, "lower_mark_eV": -9.4, "upper_mark_eV": -2.1}, "O 2p": {"electrons_per_atom": 4.9, "centre_eV": -3.68, "lower_mark_eV": -7.7, "upper_mark_eV": -1.1}}, "shares_within_0.3_eV_of_the_valence_band_top_percent": {"O 2p": 37, "N 2p": 22, "Pb 6s": 21, "C 2p": 8, "H 1s": 1, "the rest": 11}, "shares_within_0.3_eV_of_the_conduction_band_bottom_percent": {"C 2p": 53, "N 2p": 32, "O 2p": 11, "H 1s": 1, "the rest": 3}, "shares_of_the_highest_filled_state_percent": {"O 2p": 37, "N 2p": 22, "Pb 6s": 21, "C 2p": 8, "H 1s": 1, "the rest": 11}, "shares_of_the_lowest_empty_state_percent": {"C 2p": 56, "N 2p": 27, "O 2p": 12, "H 1s": 1, "the rest": 3}}, "structure": {"cell": {"a": 6.772, "b": 9.157, "c": 12.693, "alpha": 92.23, "beta": 104.57, "gamma": 100.96}, "sites": [["N", "2i", 0.0381, 0.2509, 0.4218], ["N", "2i", 0.1147, 0.2773, 0.5295], ["N", "2i", 0.2724, 0.6552, 0.0219], ["N", "2i", 0.3254, 0.6218, 0.1248], ["H", "2i", 0.0022, 0.3258, 0.2709], ["H", "2i", 0.2005, 0.0289, 0.1735], ["H", "2i", 0.1851, 0.5815, 0.8595], ["H", "2i", 0.2009, 0.5887, 0.3426], ["H", "2i", 0.2913, 0.8685, 0.0338], ["H", "2i", 0.3026, 0.1444, 0.2754], ["H", "2i", 0.2999, 0.9081, 0.4892], ["H", "2i", 0.2822, 0.2505, 0.0869], ["H", "2i", 0.2837, 0.4243, 0.6602], ["H", "2i", 0.3387, 0.0791, 0.4805], ["H", "2i", 0.2665, 0.0265, -0.0052], ["H", "2i", 0.3748, 0.8105, 0.7543], ["H", "2i", 0.3783, 0.463, 0.2324], ["H", "2i", 0.4416, 0.9312, 0.8531], ["H", "2i", 0.4211, 0.7682, 0.2294], ["H", "2i", 0.4569, 0.8034, 0.3559], ["Pb", "2i", 0.1147, 0.0438, 0.6792], ["C", "2i", 0.0703, 0.3589, 0.3574], ["C", "2i", 0.1688, 0.2776, 0.8646], ["C", "2i", 0.1847, 0.5019, 0.3972], ["C", "2i", 0.2229, 0.5466, 0.9415], ["C", "2i", 0.2227, 0.3966, 0.9588], ["C", "2i", 0.2284, 0.4109, 0.5719], ["C", "2i", 0.2709, 0.5283, 0.5087], ["C", "2i", 0.2785, 0.3635, 0.066], ["C", "2i", 0.3292, 0.4815, 0.1468], ["C", "2i", 0.4039, 0.6768, 0.561], ["O", "2i", 0.0893, 0.3124, 0.7711], ["O", "2i", 0.1686, 0.09, 0.2296], ["O", "2i", 0.2107, 0.1519, 0.886], ["O", "2i", 0.2318, 0.9934, 0.4864], ["O", "2i", 0.3055, 0.9733, 0.0596], ["O", "2i", 0.3189, 0.8668, 0.8025], ["O", "2i", 0.4474, 0.7717, 0.4962], ["O", "2i", 0.4634, 0.6956, 0.663], ["O", "2i", 0.5089, 0.1555, 0.7082]], "relaxed_in": "r²SCAN+rVV10", "starting_structure": "a measured one from the Crystallography Open Database"}, "ground_state": {"method": "r²SCAN+rVV10", "program": "our DFT code", "energy_above_hull_meV_per_atom": 203, "magnetic_order": "none"}, "notes_on_the_results": {"notes": ["The remaining notes are on the crystal's structure and ground state.", "Its volume ends 6% smaller than in the measured structure from which it began. The calculation leaves out thermal and zero-point expansion."]}, "run_times": {"this_property": ["Our DFT code, r²SCAN+rVV10 single point with density of states (80 atoms, 36 k-points, 315-point k-mesh for the density of states): 6.9 min on 16 vCPUs (Intel Xeon)."]}}